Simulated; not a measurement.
{"formula": "Hf4PtAg", "space_group": "P4/mmm", "property": "orbital make-up of the electronic states", "method": {"name": "r²SCAN, with Löwdin's projections of the states", "program": "our DFT code", "known_error": "In our tests on 61 crystals, our DFT code and VASP agreed within 0.05 eV on a centre and 1 point on a share nine times in ten, but another choice of orbitals often changes a share by 10 to 60% of itself, and typically moves a centre by 0.1 eV, or by 0.3 for an early metal's d and 0.7 for a metal's p."}, "notes": ["Our DFT code projects the states on free atoms' orbitals, made orthogonal by Löwdin's method, and our own script averages over energy, so counts and shares are approximate.", "A shell's centre is the mean energy of the middle 80% of its filled states, over all its element's atoms, and its marks are the means around their 10% and 90% points. Its count includes its share of the bonds, so a formally empty shell has one too.", "Energies are from the Fermi level, and states are counted down to −12 eV, or −17 for Hf 5d. A shell may have gaps between its marks, so its centre is a mean and needn't be a level. Weight in a distant band can pull a mark far out, and the centre too.", "Densities of states are of both spins, and are converged to about 5%, except beside narrow peaks and in dips. Those at the Fermi level are averaged over about 0.1 eV, so beside a steep edge they take in its tail.", "The rest of the states lies in shells that aren't named, such as most elements' outer s, or in no orbital, as between the atoms. Most metals' empty p shells aren't projected on, so their neighbours' counts and shares take in part of that weight.", "These states are calculated without spin–orbit coupling, which would split Hf 5d and Pt 5d."], "structure": {"cell": {"a": 3.271, "c": 11.165}, "sites": [["Hf", "2g", 0, 0, 0.3295], ["Hf", "2h", 0.5, 0.5, 0.1508], ["Pt", "1a", 0, 0, 0], ["Ag", "1d", 0.5, 0.5, 0.5]], "relaxed_in": "r²SCAN", "starting_structure": "a calculated one, made by putting other elements into a structure from the Materials Project or the Crystallography Open Database and relaxing it with the learned potential PET-OMat"}, "values": {"filled_shells": {"Hf 5d": {"electrons_per_atom": 3.0, "centre_eV": -1.95, "lower_mark_eV": -5.1, "upper_mark_eV": -0.5}, "Pt 5d": {"electrons_per_atom": 8.9, "centre_eV": -4.22, "lower_mark_eV": -5.4, "upper_mark_eV": -2.2}, "Ag 4d": {"electrons_per_atom": 9.7, "centre_eV": -5.46, "lower_mark_eV": -6.0, "upper_mark_eV": -4.5}}, "states_at_the_fermi_level_per_eV_per_atom": 0.54, "mean_states_per_eV_per_atom_in_ranges_from_the_fermi_level": {"−1.5 to 0 eV": 0.96, "−0.3 to 0 eV": 0.48, "0 to 0.3 eV": 0.52, "0 to 1.5 eV": 0.72}, "shares_at_the_fermi_level_percent": {"Hf 5d": 63, "Pt 5d": 7, "Ag 4d": 2, "the rest": 28}, "states_at_the_fermi_level_per_eV_per_atom_of_its_element": {"Hf 5d": 0.51, "Pt 5d": 0.24, "Ag 4d": 0.055}}, "ground_state": {"method": "r²SCAN", "program": "our DFT code", "energy_above_hull_meV_per_atom": 30, "magnetic_order": "none"}, "notes_on_the_results": {"notes": ["Within 1.5 eV of the Fermi level the density of states, per eV and atom and averaged over about 0.1 eV, is highest (1.83) at −1.00 eV. It stays above half of that from −1.43 to −0.78 eV. Within 1.5 eV of the Fermi level it is lowest (0.43) at +0.35 eV."]}, "run_times": {"this_property": ["Our DFT code, r²SCAN single point with density of states (6 atoms, 484 k-points, 2,400-point k-mesh for the density of states): 59 s on 4 vCPUs (AMD EPYC)."]}}